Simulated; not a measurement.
{"formula": "ScZr2NiCu2In3", "space_group": "Amm2", "property": "magnetic moments under pressure", "method": {"name": "r²SCAN, from cells of slightly less and more volume with the shape and atoms relaxed, at 0 K", "program": "dft", "known_error": "In our tests of r²SCAN on three strongly magnetic metals, the net moment's fall with pressure was within 12% of the measured one in two of them, but three times too small in YFe₂, and in 29 crystals whose d ln m/d ln V was 1 or more, another meta-GGA found no magnetic order in half, and typically differed by a factor of two in the rest."}, "caution": "Some of these results are doubtful; see the notes after them.", "structure": {"cell": {"a": 3.57, "b": 12.537, "c": 7.284}, "sites": [["Sc", "2a", 0, 0, 0], ["Zr", "4d", 0, 0.199, 0.4038], ["Ni", "2a", 0, 0, 0.5973], ["Cu", "4e", 0.5, 0.1665, 0.1005], ["In", "2b", 0.5, 0, 0.3371], ["In", "4e", 0.5, 0.1311, 0.7329]], "relaxed_in": "r²SCAN", "starting_structure": "a calculated one from the Open Quantum Materials Database"}, "values": {"log_moment_slope_with_log_volume": null, "hydrostatic_bulk_modulus_GPa": 115}, "ground_state": {"method": "r²SCAN", "program": "dft", "energy_above_hull_meV_per_atom": 20, "magnetic_order": "ferromagnetic", "kind_of_order_is_decided_in_this_method": false}, "notes_on_the_results": {"notes": ["With 2% less and more volume (steps of 0.02 in ln V), and the shape and atoms relaxed, in the same magnetic order, the pressure changes by +2.41 and −2.20 GPa, which is a bulk modulus of 115 GPa. Each 1% of volume changes a by 0.48%, b by 0.25% and c by 0.27%.", "The integral of the spin density's size, which is 0.05 μB per atom, changes by −4.00% when squeezed and by +1.45% when stretched. Those make no single slope, as where the spin state changes. The squeezed side alone gives a d ln m/d ln V of 2.00 and the stretched side 0.73, and neither counts as a result.", "The remaining notes are on the crystal's structure and ground state.", "The magnetic order is undecided, since the lowest states are too close to rank with confidence. DFT often gives a metal weak moments that the real one lacks, so this one's may not be real."]}, "run_times": {"this_property": ["r²SCAN relaxation in a fixed cell, 8 runs (9 atoms, 540 k-points, spin-polarised): from 38 s (1 step) to 2.7 min (3 steps) on 16 vCPUs (Intel Xeon), summing to 13 min."]}}